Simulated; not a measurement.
{"formula": "Ba3Mo2O9", "space_group": "R-3c", "property": "vacancy", "of": {"defect": "O vacancy", "site": ["O", "18e", 0.8537, 0, 0.25], "charge": 0}, "method": {"name": "r²SCAN supercell, relaxed in a fixed cell", "program": "dft", "known_error": "In 25 pure metals the vacancy's energy was 0.3 eV from the measured one on average and up to 1.1 eV off, and O's in twelve oxides 0.8 eV and up to 1.9; no alloy or metallic compound was checked, and of magnetic compounds only two oxides, whose O vacancies were 0.3 and 0.9 eV too high."}, "notes": ["It is in a supercell of 84 atoms that repeats every 10.1 Å.", "In the compound the chemical potential of O is at most its element's, and wherever it is lower, the vacancy costs less by as much.", "Only the neutral defect was calculated, though in a crystal with a gap a charged one may cost less.", "An element's sites are numbered in the order in which the structure lists them.", "The remaining notes are on the crystal's structure and ground state.", "In a wide-gap oxide of Ti, V, Nb, Ta, Mo or W, the gap in r²SCAN is typically 0 to 15% below the measured edge of absorption, by our tests."], "values": {"formation_energy_with_its_atom_put_in_its_element_eV": 3.92, "the_same_with_no_atom_moved_eV": 4.84, "element_as": "O₂ molecules", "change_of_net_moment_muB": 0.0}, "structure": {"cell": {"a": 10.131, "c": 13.934}, "sites": [["Ba", "18e", 0.327, 0, 0.25], ["Mo", "12c", 0, 0, 0.1441], ["O", "18e", 0.8537, 0, 0.25], ["O", "36f", 0.0004, 0.161, 0.4102]], "relaxed_in": "r²SCAN", "starting_structure": "a calculated one from the Alexandria database"}, "ground_state": {"method": "r²SCAN", "program": "dft", "energy_above_hull_meV_per_atom": 8, "magnetic_order": "none"}, "notes_on_the_results": {"notes": ["Of the sites that DFT relaxed, the cheapest is O1.", "Relaxing moves the nearest atoms: 2 Mo by under 0.01 Å. The distances that shorten by 0.4 Å or more, to under 3.6 Å, are 2 Mo–O from 4.05 to 3.56 Å and 2 O–O from 4.05 to 3.51 Å.", "The crystal's gap in r²SCAN is 3.13 eV, and the vacancy leaves 2.0 electrons in it, about 1.9 eV above the valence band.", "A learned potential (PET-OMat) gave DFT its first guesses, and found no other low minimum by pushing the atoms around this vacancy. DFT also started from the undistorted crystal, and that gave the form that counts. Also relaxed: O2, 1.03 eV higher (its largest move is Mo's 0.32 Å and its highest filled level lies about 2.5 eV above the valence band); O1 from its first guess, 1.10 eV higher (its largest move is O's 0.23 Å and its highest filled level lies about 3.0 eV above the valence band)."]}, "run_times": {"this_property": ["The learned potential PET-OMat, relaxations of a supercell with a vacancy (83 atoms, 2 defect positions): 75 s on 16 vCPUs (Intel Xeon).", "r²SCAN relaxation in a fixed cell, 6 runs (9 k-points): from 51 s (84 atoms, 6 steps) to 4.4 min (83 atoms, spin-polarised, 12 steps) on 16 vCPUs (Intel Xeon), summing to 13 min.", "r²SCAN single point, 15 runs (83 atoms): from 47 s (9 k-points) to 3.4 min (9 k-points, spin-polarised) on 16 vCPUs, summing to 24 min.", "r²SCAN single point, 2 runs (28 atoms): 7 s (27 k-points) and 12 s (54 k-points) on 4 vCPUs (AMD EPYC 9R45).", "Together these used 10 vCPU-hours.", "Its runs, timed or not, include those on the perfect crystal, but not any shared ones behind its element's energy."]}}